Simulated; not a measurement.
{"formula": "In4Sn3O12", "space_group": "P1", "property": "quasiparticle band gap", "method": {"name": "G₀W₀ from r²SCAN, without phonons or spin–orbit coupling, but for the values that name the coupling", "program": "dft", "known_error": "In our tests on 25 oxides such as SnO₂, CaO and LaAlO₃, G₀W₀ from r²SCAN missed 12 measured band gaps by 0.4 eV on average, either way, and lay 0.3 above 13 edges of absorption."}, "notes": ["For the gap with spin–orbit coupling, each band edge is moved as the coupling moves it in r²SCAN.", "Excitons absorb light below this gap: by some tens of meV in a covalent semiconductor, by up to several tenths of an eV in an oxide, and by 1 to 4 eV where molecular ions or separate groups, such as NO₂⁻ or VO₄³⁻, hold them.", "The DFT code gives the quasiparticle levels, and our own scripts extrapolate them in plane waves and k-points and interpolate them onto a denser mesh of k-points.", "Coordinates of k are in the reciprocal axes of the conventional cell."], "caution": "Some of these results are doubtful; see the notes after them.", "structure": {"cell": {"a": 6.184, "b": 6.242, "c": 6.273, "alpha": 99.47, "beta": 99.46, "gamma": 99.46}, "sites": [["In", "1a", 0, 0, 0], ["In", "1a", 0.0924, 0.5525, 0.2547], ["In", "1a", 0.5343, 0.2897, 0.18], ["In", "1a", 0.7058, 0.8153, 0.4666], ["Sn", "1a", 0.2558, 0.0831, 0.5444], ["Sn", "1a", 0.3968, 0.6902, 0.8627], ["Sn", "1a", 0.7922, 0.3746, 0.7243], ["O", "1a", 0.0781, 0.5859, 0.9063], ["O", "1a", 0.2159, 0.2647, 0.294], ["O", "1a", 0.3022, 0.7595, 0.5544], ["O", "1a", 0.3403, 0.0032, 0.9568], ["O", "1a", 0.4521, 0.373, 0.7511], ["O", "1a", 0.478, 0.6252, 0.1739], ["O", "1a", 0.574, 0.105, 0.4609], ["O", "1a", 0.7147, 0.7684, 0.8058], ["O", "1a", 0.8106, 0.2736, 0.0248], ["O", "1a", 0.8144, 0.4975, 0.4479], ["O", "1a", 0.9856, 0.1179, 0.6822], ["O", "1a", 0.9841, 0.8667, 0.2874]], "relaxed_in": "r²SCAN", "starting_structure": "a calculated one from the Materials Project"}, "values": {"band_gap_eV": 3.03, "gap_type": "indirect, but nearly direct", "valence_top_at": "zone-boundary point k = (0.5, 0, −0.5)", "conduction_bottom_at": "Γ", "least_direct_gap_eV": 3.07, "least_direct_gap_at": "Γ", "numerical_error_eV": 0.08, "quasiparticle_weight_at_valence_top": 0.76, "quasiparticle_weight_at_conduction_bottom": 0.83, "gap_between_the_same_states_in_r²SCAN_eV": 1.79, "gap_between_the_same_states_with_bare_exchange_eV": 10.6, "band_gap_with_spin_orbit_eV": 3.03, "least_direct_gap_with_spin_orbit_eV": 3.07}, "measured": ["Measured on In4Sn3O12 (alloy, R-3): optical gap 3.8 eV (film, UV absorption edge).", "Measured on In4Sn3O12 (R-3): optical gap 3.5 eV (rough estimate from transmission spectrum, degenerate n-type sputtered film, optical transmission).", "Measured on In4Sn3O12 (phase not stated): optical gap 3.5 eV (film, 1e+21 carriers per cm³, 298 K, rough value, sputtered at room temperature, degenerate n-type, optical transmission)."], "ground_state": {"method": "r²SCAN", "program": "dft", "energy_above_hull_meV_per_atom": 40, "band_gap_eV": 1.79, "band_gap_with_spin_orbit_eV": 1.79, "magnetic_order": "none"}, "notes_on_the_results": {"notes": ["Other k-points, in another valley or along a flat band, lie so near an edge in energy that whether the gap is direct is too close to tell. Taken at face value, the valence band is 0.02 eV lower at the zone-boundary point k = (0.5, −0.5, 0) than at the zone-boundary point k = (0.5, 0, −0.5).", "On 32 k-points, with the screening and the empty bands cut off at 100 eV, G₀W₀'s gap is an unconverged 2.60 eV. Extrapolating the mesh, from 12 and 32 points, changes that by +0.02 eV. Extrapolating the basis, by runs with harder PAW files and cutoffs of up to 260 eV on a coarser mesh, and by a remainder that is fitted to higher cutoffs in small cells, changes it by +0.41 eV. The numerical error is about ±0.08 eV, mostly from the basis.", "Spin–orbit coupling changes r²SCAN's gap by under 0.02 eV."]}, "run_times": {"this_property": ["G₀W₀@r²SCAN quasiparticle energies with their ground state, 4 runs (19 atoms): from 10 s (2 k-points, 608 bands, 100 eV screening cutoff) to 53 s (2 k-points, 1,223 bands, 165 eV screening cutoff) on 4 vCPUs (AMD EPYC), summing to 2.4 min.", "G₀W₀@r²SCAN quasiparticle energies with their ground state, 2 runs (19 atoms): 28 s (2 k-points, 2,310 bands, 260 eV screening cutoff) and 61 s (32 k-points, 608 bands, 100 eV screening cutoff) on 16 vCPUs (AMD EPYC).", "r²SCAN single point with band energies (19 atoms, 48 k-points, bands at 17 k-points): 30 s on 4 vCPUs (AMD EPYC).", "r²SCAN+SOC single point with band energies (19 atoms, 48 k-points, with a search for the band edges over many further k-points): 51 s on 16 vCPUs (Intel Xeon).", "Together these used 49 vCPU-minutes."]}}